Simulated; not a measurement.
{"formula": "DyAs", "space_group": "Fm-3m", "property": "relaxed structure and ground state", "method": {"name": "r²SCAN", "program": "our DFT code", "in_general": "The crystal is relaxed with density functional theory in our DFT code, a plane-wave PAW code, using r²SCAN, a meta-GGA functional, with spin. DFT starts from a learned potential's guess (PET-MAD or PET-OMat) where that lies near the starting structure, and from the starting structure too where the guess goes far. A few collinear magnetic orders are tried wherever a moment survives, and the relaxation keeps the starting symmetry unless such an order lowers it. All this is at 0 K, for perfectly ordered crystals, without zero-point energy, spin–orbit coupling, a Hubbard U or long-range dispersion forces.", "caveats": ["Holding 4f in the core leaves false steps in formation energy. Beyond La's own error against measurement, our sesquioxides in plain r²SCAN are bound too weakly by 0.4 eV for each Pr, 0.25 for Nd and 0.1 for Sm, and too strongly by up to 0.1 for Tb to Er and 0.2 for Tm.", "The steps are smaller in alloys. The energy above competing phases mostly cancels these steps. A frozen 4f shell overstates the lanthanides' contraction. In our r²SCAN tests against measured cells, insulators' volumes were typically 2% too large with Pr or Nd and 1 to 2% too small with Dy to Tm, against 0.5% too large with Y, La or Lu.", "Our PAW files hold the 4f electrons of Dy in the core, as those of a trivalent ion, so its 4f moments and levels are left out unless a method treats that shell by name."]}, "notes": ["Dy is calculated as trivalent, with its 4f electrons held in the core, so their moment and levels are left out. Its PAW file is pslibrary's, regenerated by Quantum ESPRESSO 7.5's atomic code with an added f projector that was set by agreement with VASP.", "Holding 4f in the core leaves false steps in formation energy. Beyond La's own error against measurement, our sesquioxides in plain r²SCAN are bound too weakly by 0.4 eV for each Pr, 0.25 for Nd and 0.1 for Sm, and too strongly by up to 0.1 for Tb to Er and 0.2 for Tm. Gd's and Lu's, with 4f in the valence, are 0.15 and 0.2 too weak on that scale. The steps are smaller in alloys. The energy above competing phases mostly cancels these steps. A frozen 4f shell overstates the lanthanides' contraction. In our r²SCAN tests against measured cells, insulators' volumes were typically 2% too large with Pr or Nd and 1 to 2% too small with Dy to Tm, against 0.5% too large with Y, La or Lu."], "structure": {"cell": {"a": 5.802}, "sites": [["Dy", "4a", 0, 0, 0], ["As", "4b", 0.5, 0.5, 0.5]], "relaxed_in": "r²SCAN", "starting_structure": "a measured one from the Crystallography Open Database", "before_relaxation": {"space_group": "Fm-3m", "cell": {"a": 5.78}, "sites": [["Dy", "4a", 0, 0, 0], ["As", "4b", 0.5, 0.5, 0.5]]}}, "values": {"volume_Å3_per_atom": 24.42, "density_g_per_cm3": 8.07, "band_gap_eV": 0.0, "magnetic_order_without_4f_moments": "none"}, "measured": ["Measured at an unlisted temperature: a = 5.780 Å (Wyckoff, Crystal Structures, volume 1, 1963; COD 9008623). The relaxed volume is 1.1% larger."], "notes_on_the_results": {"notes": ["Relaxed DyAs: space group Fm-3m, 2 atoms in the primitive cell, 24.42 Å³ per atom, 8.07 g/cm³", "Neighbours: Dy has 6 As at 2.90 Å [DyAs₆ octahedron]. As has 6 Dy at 2.90 Å.", "Formation energy: −1.820 eV per atom, from hcp Dy (space group P6_3/mmc) and black As (space group Cmce, not its usual form).", "Magnetism: no moments. No lower state came from starting with parallel spins. Dy's 4f moment is left out, since its 4f electrons are held in the core.", "Band gap (r²SCAN): none, so it is a metal. Its electrons could fill whole bands, but these overlap the next by at least 0.72 eV. The density of states at the Fermi level, averaged over about 0.1 eV, is 0.08 per eV per atom."]}, "run_times": {"this_calculation": ["Our DFT code, r²SCAN single point, 4 runs (2 atoms): from 2 s (10×10×10 k-mesh, light settings) to 8 s (10×10×10 k-mesh, spin-polarised, light settings) on 4 vCPUs (Intel Xeon), summing to 20 s.", "Our DFT code, r²SCAN relaxation, 2 runs (2 atoms, 4 steps): 13 s (12×12×12 k-mesh) and 16 s (16×16×16 k-mesh) on 4 vCPUs (Intel Xeon).", "Our DFT code, r²SCAN single point with band energies (2 atoms, 1,024 k-points, bands at 145 k-points): 4 s on 4 vCPUs (Intel Xeon).", "Together these used 3.5 vCPU-minutes."]}}